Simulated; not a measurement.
{"defect": "interstitial H", "place": "0.8 Å into the amorphous Si₃N₄ from interface 2, GaN(1-100) under Si₃N₄", "stack": "Si₃N₄ on GaN(1-100)", "series": ["interstitial H in a stack of Si₃N₄ on GaN(1-100), by its depth at interface 2, GaN(1-100) under Si₃N₄"], "model": "The clean cell has 298 atoms and is 12.7 × 10.4 Å in the plane. It repeats 13 Å of GaN and 11 Å of amorphous Si₃N₄, with no vacuum. In the plane the GaN has r²SCAN's lattice constant (a = 3.184 Å). The film is one small, fully bonded network of about 2.8 g/cm³, which stands in for the glass. 10% of its atoms are H, which its band edges and permittivity leave out. Each face has seven Ga–N and seven N–Si bonds to the film. In r²SCAN the highest filled level, which lies mostly on N in the film, is 0.8 eV over the channel's valence edge. One H bridges Ga and Si. The cell is one of 48 networks that were annealed by switching bonds under a model of springs, with 18 H atoms on chosen sorts of site. The learned potential PET-MAD relaxed the lowest, and r²SCAN chose among eight for a low energy, a clean gap, a small field in the channel and a usual density. The cell was aged until 47 anneals and pushes with PET-MAD proposed nothing that r²SCAN put 0.01 eV lower. r²SCAN then relaxed its atoms and its period. A real interface has many local structures, and this is only one.", "method": "Plane-wave PAW DFT in our DFT code, with waves that fade out about a cutoff of 510 eV and end at 561, the one k-point (¼, ¼, ¼) and 0.01 eV of Gaussian smearing. The meta-GGA r²SCAN and the screened hybrid HSE06 each relaxed all the atoms, at a fixed lattice. The learned potential PET-MAD, which knows no charge, relaxed 70 starts near this site and proposed 18 forms. Rough neutral single points, and then the relaxed states' orbitals, suggested which charges could be stable with the Fermi level between about 0.0 and 4.8 eV on HSE06's scale below. No charge past ±4 was tried, nor past ±2 in a cell that differs from the clean one only by an O atom or an added H. r²SCAN relaxed the likeliest forms, and some that were built by rule, with the charge +1, 0 or −1. In each charge that it held, it also relaxed any new form among the lowest two that another learned potential found from those forms and 32 or more distortions. That search had two rounds, whose starts and forms are counted together, repeats included. The second had more and other distortions, and handed up to twice as many forms to r²SCAN. HSE06 relaxed the lowest of them and further starts, with the charge +1, 0 or −1. Each charge's lowest state was then solved again, in every functional, with a free spin and a search for lower electronic states. A charge counts only if it stays at the defect. Its periodic images are removed by this study's own solution of Komsa and Pasquarello's model, with a Gaussian charge and a fitted dipole between layers of calculated permittivity, lined up at the far atoms. As a check, HSE06 relaxed each state again in a cell of twice the area, without that search. A layer's band edges are calculated apart, in the same functional on a k-mesh, and lined up by the potential at its inner atoms. They are the bulk material's, and lack a thin layer's confinement, though a monolayer's are those of the lone sheet. A crystal's have r²SCAN's shift from spin–orbit coupling, which nothing else has, and a glass's lie in the tails of its bands. No energy has vibrations or temperature.", "known_errors": "Against 10 measured levels of dangling bonds at Si and SiC under SiO₂, HSE06 was 0.58 eV off on average (28% of the gap). That failed our check, as it did no better between like cases than predicting no change. On Si its +1/0 levels were on average 0.31 eV too low (28%), and its 0/−1 levels 0.13 eV too high (12%). On SiC those of a C adatom over a second-layer C, which may not be the measured centre, were 2.01 eV too high (62%). On the hollow site, which was tried afterwards, its +1/0 level was 0.43 eV too low (13%), and its 0/−1 level 0.92 eV too high (28%). Against 46 measured levels of main-group defects in bulk crystals, placed in the middle of such stacks' channels, HSE06 gave a value for 43, and was 0.13 eV off on average (7% of the gap). That missed our marks, but beat predicting no change between like cases. Against 24 measured levels of transition metals placed likewise, HSE06 was 0.18 eV off on average (13% of the gap). That passed our check. Against 9 measured levels in insulators, which are less surely assigned, HSE06 gave a value for 7, and was 0.54 eV off on average (8% of the insulator's calculated gap), mostly too low. That missed our marks, but beat predicting no change between like cases. Against 36 measured valence offsets at insulators, HSE06 was 0.73 eV off on average (36% of their size), mostly too low. That missed our marks, but beat predicting no change between like cases. HSE06's isotropic hyperfine couplings were a median of 22% from 9 measured ones. That missed our marks, but beat predicting no change between like cases. At the nitride's K centre (a dangling bond on Si with three N behind it), HSE06 had the neutral's spin on that Si, as measured, at 6 of 6 sites, and the measured negative U at 2 of 6 sites (with no value at 1). The mean of its two levels was 1.22 eV too low (27% of the gap). This is no independent check. A 4×4 k-mesh moved r²SCAN's formation energies of seven defects by up to 0.03 eV (about 1%) in a stack on Si that is 12 Å wide, and a Si vacancy's by 0.18 eV (about 5%) in one of 11 Å. The search for forms had one round unless the method says two, and it can miss a lower one, above all in a glass. After one round, a harder search put some charge over 0.1 eV lower in r²SCAN in 18 of 70 random defects, by 0.55 eV on average (19% of those formation energies) and up to 1.3. After two, a third round did so in 8 of 50 others, by 0.47 eV on average (23% of those formation energies) and up to 1.0. A state with fewer than two unpaired electrons had our DFT code's light search for lower electronic states, and its standard one lowered none of 180 such states. In 139 defects, VASP's r²SCAN levels on the same structures differed by 0.02 eV on average (0.8% of the first layer's HSE06 gap).", "notes": ["The defect may have further levels in its own layer's wider gap, since a charge whose orbital lies in the bands of GaN can't be kept on it here.", "In HSE06 the valence band of amorphous Si₃N₄ reaches into the gap of GaN, to 1.00 eV, so a level or a Fermi level under that lies in that band.", "At a level outside the gap of GaN, one of the two charges would in time give its carrier to those bands. It stays at the defect here, since this thin cell's gap is wider or its own atoms hold it."], "conventions": "Edges, levels and orbitals count from each functional's own valence edge of GaN, where that layer comes nearest to the defect. A formation energy has the Fermi level there, and exchanges atoms with H₂ molecules. Atoms keep their numbers in the clean stack. The near atoms' places count from the defect's centre, with z across the layers. Each is at its periodic image nearest that, so a bond may cross the cell's edge. An IAO charge is an atom's charge in our DFT code's intrinsic atomic orbitals. A distortion includes any shift of whole layers against each other, which so small a cell can exaggerate.", "band_edges_eV": {"HSE06": {"GaN": {"valence": 0.0, "conduction": 3.21}, "amorphous Si₃N₄": {"valence": 1.0, "conduction": 5.45}}, "HISS": {"GaN": {"valence": 0.0, "conduction": 4.06}, "amorphous Si₃N₄": {"valence": 0.94, "conduction": 6.22}}, "TASK": {"GaN": {"valence": 0.0, "conduction": 3.11}, "amorphous Si₃N₄": {"valence": 1.07, "conduction": 5.58}}, "r²SCAN": {"GaN": {"valence": 0.0, "conduction": 2.36}, "amorphous Si₃N₄": {"valence": 1.06, "conduction": 4.61}}, "G₀W₀ from HSE06, in the bulk crystal, on HSE06's scale, with no like correction to the defect's levels": {"known_error": "G₀W₀'s edges aren't shown to be better than the hybrids'. It has no vertex terms or vibrations, its gap of Si is 1.41 eV, or 26% over the 1.12 measured at room temperature, and a start from r²SCAN made seven crystals' gaps 6 to 15% narrower.", "GaN": {"valence": -0.8, "conduction": 3.11}}}, "lowest held charges as the Fermi level rises through the gap of GaN": {"HSE06": ["+1"], "HISS": ["+1", "−1"], "TASK": ["+1", "−1"], "r²SCAN": ["+1"]}, "charge_transition_levels": [{"charges": "+1/0", "eV": {"HSE06": 5.13, "HISS": 5.45, "TASK": 4.85, "r²SCAN": 4.33}, "against GaN": {"over the conduction edge": ["HSE06", "HISS", "TASK", "r²SCAN"]}, "in_HSE06": {"both_charges_can_be_the_lowest": false, "mass_weighted_distortion_angstrom_root_u": 7.5, "note": "The two charges differ in their bonds, so the distortion and any relaxation energy include that rebonding, which may have a barrier.", "from the edges of GaN, eV": {"over_valence": 5.13, "under_conduction": -1.92}, "from the edges of amorphous Si₃N₄, eV": {"over_valence": 4.12, "under_conduction": 0.32}, "eV in a cell of twice the area": 5.15}}, {"charges": "+1/−1", "eV": {"HSE06": 3.42, "HISS": 3.86, "TASK": 2.94, "r²SCAN": 2.78}, "against GaN": {"over the conduction edge": ["HSE06", "r²SCAN"], "in the gap": ["HISS", "TASK"]}, "in_HSE06": {"both_charges_can_be_the_lowest": true, "mass_weighted_distortion_angstrom_root_u": 5.9, "note": "The two charges differ in their bonds, so the distortion and any relaxation energy include that rebonding, which may have a barrier.", "from the edges of GaN, eV": {"over_valence": 3.42, "under_conduction": -0.21}, "from the edges of amorphous Si₃N₄, eV": {"over_valence": 2.41, "under_conduction": 2.03}, "eV in a cell of twice the area": 3.4}}, {"charges": "0/−1", "eV": {"HSE06": 1.71, "HISS": 2.27, "TASK": 1.04, "r²SCAN": 1.22}, "against GaN": {"in the gap": ["HSE06", "HISS", "TASK", "r²SCAN"]}, "in_HSE06": {"both_charges_can_be_the_lowest": false, "mass_weighted_distortion_angstrom_root_u": 8.5, "note": "The two charges differ in their bonds, so the distortion and any relaxation energy include that rebonding, which may have a barrier.", "from the edges of GaN, eV": {"over_valence": 1.71, "under_conduction": 1.51}, "from the edges of amorphous Si₃N₄, eV": {"over_valence": 0.7, "under_conduction": 3.74}, "at the fixed atoms of charge 0": {"vertical_level_eV": 3.47, "relaxation_energy_eV": 1.77}, "eV in a cell of twice the area": 1.64}}], "U = E(q+1) + E(q−1) − 2E(q), in eV, by q": {"0": {"HSE06": -3.42, "HISS": -3.18, "TASK": -3.81, "r²SCAN": -3.11}}, "charge_states": [{"charge": "+1", "formation_energy_eV": {"HSE06": -2.7, "HISS": -3.11, "r²SCAN": -2.05}, "in_HSE06": {"net_spin_moment_mu_B": 0, "atoms": [{"atom": "H299", "bonds_angstrom": {"N283": 1.044}, "iao_charge": 0.3}], "new_bonds_angstrom": {"N283–H299": 1.04}, "largest_move_of_a_host_atom_angstrom": {"within 5 Å": 0.16, "beyond": 0.13}, "included_correction_for_periodic_images_eV": 0.12, "near_atoms_angstrom": {"Si219": [1.35, -0.53, -0.2], "N298": [0.02, -1.52, -0.95], "H164": [-1.53, -0.7, 0.83], "N292": [1.63, 1.13, -0.4], "N16": [1.6, -0.92, 1.53], "N246": [-1.39, 1.94, -0.69], "N12": [-1.47, -0.95, 1.81], "Ga29": [0.12, -0.22, 2.58], "N30": [0.1, 1.71, 2.38], "Si197": [-1.54, -2.19, -1.25], "Ga6": [-1.45, 2.33, 1.3], "Si220": [-2.62, 0.85, -1.31], "N281": [-2.75, -0.94, -0.94], "N244": [2.48, -1.51, -1.06], "Ga13": [1.7, 2.19, 1.37], "Si211": [1.28, -2.73, -1.22], "N283": [-1.76, -3.49, 0.03], "H299": [-2.81, -3.51, -0.01]}}, "change of HSE06's formation energy in a cell of twice the area, eV": -0.01, "higher_forms_without_the_electronic_search": {"r²SCAN": [{"eV_higher": 0.15, "net_spin_moment_mu_B": 0, "new_bonds_angstrom": {"N263–H299": 1.04}}, {"eV_higher": 0.91, "net_spin_moment_mu_B": 0, "new_bonds_angstrom": {"N258–H299": 1.05}}, {"eV_higher": 2.98, "net_spin_moment_mu_B": 0, "new_bonds_angstrom": {"Si219–H299": 1.46, "N283–N298": 1.58}, "broken_bonds_angstrom": {"Si219–N298": 2.88}}]}}, {"charge": "0", "formation_energy_eV": {"HSE06": 2.43, "HISS": 2.34, "r²SCAN": 2.28}, "in_HSE06": {"net_spin_moment_mu_B": 1, "atoms": [{"atom": "H299", "bonds_angstrom": {"Si219": 1.458}, "iao_charge": -0.18}, {"atom": "N298", "bonds_angstrom": {"Si197": 1.678, "Si211": 1.679}, "bond_angles_degrees": [132.2], "iao_charge": -0.9, "iao_charge_in_the_clean_stack": -1.11}, {"atom": "Si219", "bonds_angstrom": {"H299": 1.458, "N292": 1.71, "N244": 1.72, "N16": 1.782}, "bond_angles_degrees": [100.0, 101.7, 108.0, 109.0, 115.2, 123.1], "iao_charge": 1.29, "iao_charge_in_the_clean_stack": 1.44}], "new_bonds_angstrom": {"Si219–H299": 1.46}, "broken_bonds_angstrom": {"Si219–N298": 2.62}, "largest_move_of_a_host_atom_angstrom": {"within 5 Å": 0.54, "beyond": 0.26}, "hirshfeld_spins": {"N298": 0.61, "N283": 0.16}, "hyperfine_couplings_MHz": [{"atom": "N298", "isotope": "N-14", "isotropic": 24.8, "principal_values": [-10.3, -9.1, 93.8]}, {"atom": "N283", "isotope": "N-14", "isotropic": 19.5, "principal_values": [9.5, 9.7, 39.2]}, {"atom": "Si197", "isotope": "Si-29", "isotropic": 25.9, "principal_values": [21.5, 27.0, 29.3]}, {"atom": "H299", "isotope": "H-1", "isotropic": 17.7, "principal_values": [12.8, 13.8, 26.4]}], "localised_orbitals": [{"eV": 3.17, "spin": "down", "filling": 0.0, "share_on_the_near_atoms": 0.72, "largest_shares": {"N298": 0.57, "N283": 0.15}}], "included_correction_for_periodic_images_eV": 0.0, "near_atoms_angstrom": {"H299": [0.0, 0.0, 0.0], "Si219": [1.43, -0.26, -0.04], "H164": [-1.44, -0.74, 0.81], "N298": [-0.28, -1.97, -1.06], "N292": [2.02, 1.32, -0.33], "N246": [-1.38, 1.91, -0.71], "N12": [-1.44, -0.98, 1.8], "N16": [1.73, -0.9, 1.6], "Ga29": [0.15, -0.23, 2.55], "N244": [2.16, -1.35, -1.16], "N30": [0.15, 1.72, 2.37], "Ga6": [-1.41, 2.32, 1.28], "Si220": [-2.62, 0.8, -1.32], "N281": [-2.87, -1.03, -1.0], "Ga13": [1.79, 2.28, 1.41], "Si211": [1.19, -2.76, -1.22], "Si197": [-1.87, -2.47, -1.3]}}, "change of HSE06's formation energy in a cell of twice the area, eV": 0.02}, {"charge": "−1", "formation_energy_eV": {"HSE06": 4.13, "HISS": 4.61, "r²SCAN": 3.5}, "in_HSE06": {"net_spin_moment_mu_B": 0, "atoms": [{"atom": "H299", "bonds_angstrom": {"Ga3": 1.611, "Si217": 1.65}, "bond_angles_degrees": [152.9], "iao_charge": -0.21}], "new_bonds_angstrom": {"Ga3–H299": 1.61, "Si217–H299": 1.65}, "largest_move_of_a_host_atom_angstrom": {"within 5 Å": 0.46, "beyond": 0.29}, "included_correction_for_periodic_images_eV": 0.12, "near_atoms_angstrom": {"Si219": [1.35, -0.54, -0.21], "N298": [0.02, -1.52, -0.95], "H164": [-1.52, -0.7, 0.84], "N292": [1.66, 1.13, -0.41], "N16": [1.63, -0.92, 1.53], "N246": [-1.35, 1.93, -0.69], "N12": [-1.45, -0.95, 1.82], "Ga29": [0.14, -0.23, 2.57], "N30": [0.12, 1.71, 2.38], "Si197": [-1.56, -2.27, -1.15], "Si220": [-2.58, 0.85, -1.29], "N281": [-2.72, -0.93, -0.91], "Ga6": [-1.44, 2.36, 1.29], "N244": [2.48, -1.53, -1.05], "Ga13": [1.72, 2.2, 1.36], "Si211": [1.27, -2.74, -1.2], "Ga3": [4.87, -2.89, 1.64], "H299": [5.46, -2.8, 0.14], "Si217": [-6.09, -3.04, -0.98]}}, "change of HSE06's formation energy in a cell of twice the area, eV": -0.04, "higher_forms_without_the_electronic_search": {"r²SCAN": [{"eV_higher": 0.77, "net_spin_moment_mu_B": 0, "new_bonds_angstrom": {"Ga9–H299": 1.91, "Si215–H299": 1.51}}, {"eV_higher": 0.99, "net_spin_moment_mu_B": 0, "new_bonds_angstrom": {"Ga26–H299": 1.76, "Si217–N254": 2.1, "Si236–H299": 1.54}}]}}], "agreement_of_the_functionals": {"formation_energies_of_one_sign": "3 of 3"}, "run_times": ["r²SCAN relaxation in our DFT code (298 atoms): 88 s on 16 vCPUs (AMD EPYC).", "search of the defect's forms with the learned potential PET-MAD, 2 runs (299 atoms): 338 to 548 s each on 16 vCPUs (AMD EPYC).", "r²SCAN single point with a search for lower states in our DFT code (298 atoms): 146 s on 16 vCPUs (AMD EPYC).", "r²SCAN rough single points on the proposed forms in our DFT code, 4 runs (299 atoms): 42 to 206 s each on 16 vCPUs (AMD EPYC 9755, Intel Xeon 6975P-C).", "r²SCAN relaxation in our DFT code, 28 runs (298 to 299 atoms): 11 to 33 s each on one H100.", "relaxations with a learned potential, and not DFT, 6 runs (299 atoms): 7 to 20 s each on one shared H100.", "r²SCAN single point with a search for lower states in our DFT code, 4 runs (299 atoms): 13 to 15 s each on one H100.", "HSE06 relaxation in our DFT code (298 atoms): 22 s on one H200.", "HSE06 single point with a search for lower states in our DFT code (298 atoms): 43 s on one H200.", "HSE06 relaxation in our DFT code, 7 runs (299 to 597 atoms): 18 to 112 s each on one H100.", "HSE06 single point with a search for lower states in our DFT code, 4 runs (299 atoms): 41 to 57 s each on one H100.", "HISS single point with a search for lower states in our DFT code, 3 runs (299 atoms): 56 to 73 s each on one H100.", "HISS single point with a search for lower states in our DFT code (298 atoms): 59 s on one H200.", "TASK single point with a search for lower states in our DFT code, 3 runs (299 atoms): 14 to 16 s each on one H100.", "TASK single point with a search for lower states in our DFT code (298 atoms): 153 s on 16 vCPUs (AMD EPYC).", "HSE06 relaxation in our DFT code (596 atoms): 509 s on 60 vCPUs (AMD EPYC)."]}